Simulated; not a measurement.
{"formula": "NaLi2NpBr6", "space_group": "R3", "property": "relaxed structure and formation energy", "method": {"name": "r²SCAN+U (U = 1 eV on Np)", "program": "dft", "known_error": "On 18 oxides and halides of Np and Pu in our tests, each left out of the fit of its elements' energies, it missed measured formation enthalpies by 0.04 eV per atom on average, but, partly against estimated enthalpies, it put some halides 0.05 to 0.27 too low."}, "notes": ["A learned potential took the relaxation's first steps, and DFT finished it. No distortion of lower symmetry was looked for, except any that an order of spins or orbitals brings, so the crystal may be unstable against one.", "The values with spin–orbit coupling rest on a further run, with no atom moved and the spins started along c. All the others leave it out.", "The hull is built from a list of measured and predicted phases of these elements, in the same method. Most of those were relaxed by a learned potential and then loosely by DFT, which in a few left the potential's cell as it was.", "The energies of the metals with a U, and of O₂, F₂ and Cl₂, each have a shift that is fitted to measured formation enthalpies.", "In our tests on halides, partly against estimated enthalpies, the method favoured trivalent Np too much, by up to 0.25 eV per atom, which bears on the energy above the hull.", "A label such as Li1 counts that element's sites, in the structure's order.", "The formation energy is relative to bcc Na, bcc Li, Np's fitted energy and solid Br₂.", "Our list of phases has no other structure of this formula, so none was compared.", "The moments on neptunium are the spins alone, without the orbital moment, which opposes the spin and is usually as large or larger. The real moments on neptunium, and their order, may be quite different, or they may vanish.", "Neptunium has no stable isotope, so this crystal is radioactive.", "The formation energy isn't corrected for spin–orbit coupling.", "In our tests on NpO₂ and PuO₂, the gap in r²SCAN+U was 0.9 to 1.4 eV too narrow (against the measured gaps in McCleskey et al., J. Appl. Phys. 113, 013515, 2013).", "With spin–orbit coupling a gap in r²SCAN+U is usually too narrow, so it needn't be nearer the real one than the gap without.", "r²SCAN+U can choose the wrong magnetic order, or give one to a crystal that really has none."], "caution": "Some of these results are doubtful; see the notes after them.", "structure": {"cell": {"a": 7.163, "c": 19.322}, "sites": [["Na", "3a", 0, 0, 0], ["Li", "3a", 0, 0, 0.199], ["Li", "3a", 0, 0, 0.7018], ["Np", "3a", 0, 0, 0.505], ["Br", "9b", 0.0341, 0.3419, 0.7712], ["Br", "9b", 0.0409, 0.7005, 0.2701]], "relaxed_in": "r²SCAN+U (U = 1 eV on Np)", "before_relaxation": {"source": "a calculated one from the Alexandria database", "space_group": "R3", "cell": {"a": 7.152, "c": 19.785}, "sites": [["Na", "3a", 0, 0, 0], ["Li", "3a", 0, 0, 0.1984], ["Li", "3a", 0, 0, 0.6993], ["Np", "3a", 0, 0, 0.5075], ["Br", "9b", 0.0254, 0.3415, 0.7705], ["Br", "9b", 0.0456, 0.7026, 0.2706]]}}, "values": {"formation_energy_eV_per_atom": -1.811, "energy_above_hull_meV_per_atom": 38, "band_gap_eV": 2.81, "gap_is_direct": true, "least_direct_gap_eV": 2.81, "density_g_per_cm3": 4.37, "volume_Å3_per_atom": 28.62, "magnetic_order": "ferromagnetic", "kind_of_order_is_decided_in_this_method": false, "net_moment_μB_per_formula_unit": 4.0, "band_gap_with_spin_orbit_eV": 2.69, "dimensions_of_bonding": 3, "is_polar": true, "nearest_neighbours_Å": {"Li–Br": 2.68, "Np–Br": 2.91, "Na–Br": 2.92}, "neighbours": {"Na": "6 Br (3 at 2.92 and 3 at 3.02 Å) [NaBr₆ octahedron, angles 80 to 104°]", "Li1": "6 Br (3 at 2.68 and 3 at 2.89 Å) [LiBr₆ octahedron, angles 84 to 96°]", "Li2": "6 Br (3 at 2.69 and 3 at 2.93 Å) [LiBr₆ octahedron, angles 82 to 97°]", "Np": "6 Br (3 at 2.91 and 3 at 2.93 Å) [NpBr₆ octahedron, angles 82 to 102°]", "Br1": "2 Li at 2.69 and 2.89 Å, 1 Np at 2.91 Å and 1 Na at 3.02 Å", "Br2": "2 Li at 2.68 and 2.93 Å, 1 Na at 2.92 Å and 1 Np at 2.93 Å"}, "shortest_distances_of_other_pairs_Å": {"Li–Np": 3.8, "Na–Li": 3.85}, "lowest_mixture_of_other_formulas": [{"formula": "LiBr", "space_group": "P6_3mc", "share_of_atoms": 0.4, "formation_energy_eV_per_atom": -1.743, "structure_is_from": "the Materials Project"}, {"formula": "NpBr3", "space_group": "P6_3/m", "share_of_atoms": 0.4, "formation_energy_eV_per_atom": -1.975, "structure_is_from": "the Materials Project"}, {"formula": "NaBr", "space_group": "Fm-3m", "share_of_atoms": 0.2, "formation_energy_eV_per_atom": -1.807, "structure_is_from": "the Materials Project"}], "energy_above_that_mixture_meV_per_atom": 38}, "notes_on_the_results": {"notes": ["Through its 6 Br, Na shares a face with 1 Li, edges with 3 Li, and corners with 3 Li and 6 Np. Through its 6 Br, Li1 shares a face with 1 Na, edges with 3 Np, and corners with 3 Na and 6 Li (Li–Br–Li 138 to 140°). Through its 6 Br, Li2 shares a face with 1 Np, edges with 3 Na, and corners with 6 Li (Li–Br–Li 138 to 140°) and 3 Np. Through its 6 Br, Np shares a face with 1 Li, edges with 3 Li, and corners with 6 Na and 3 Li.", "The LiBr in the mixture lies 7 meV per atom below its usual form, which is in space group Fm-3m (COD 9008664).", "The magnetic order is undecided, since the lowest states are too close to rank with confidence. The spins lie 7.2 Å or more apart and hardly couple, so they would be paramagnetic at all but the lowest temperatures.", "Occupations of the f shells' natural orbitals, out of 1 for each spin, with U = 1 eV on Np: Np, majority 1.00 × 4, 0.04, 0.02 × 2 and minority 0.04, 0.03 × 2, 0.01 × 3, 0.00. These 5f orbitals are found without spin–orbit coupling, which would mix them, so the real states are combinations of them.", "The electrons with a U may settle in several states, and this is the lowest that a search found in this cell.", "The band gap is direct, at a point near k = (0, 0, 0.41). Both edges of the gap belong to the majority spin. The valence bands are as high at Γ, to within 0.01 eV. The conduction bands are as low at a point near k = (0.51, −0.39, 0.29), to within 0.01 eV. Here k is in the reciprocal axes of the conventional cell."]}, "run_times": {"relaxation_and_ground_state": ["The learned potential PET-OMat, first guess at the structure, which DFT may not use (10 atoms): 7 s on 4 vCPUs (AMD EPYC).", "r²SCAN+U single point, 7 runs (spin-polarised): from 18 s (10 atoms, 25 k-points, light settings) to 5.2 min (10 atoms, 50 k-points) on 4 vCPUs (Intel Xeon), summing to 8.4 min.", "r²SCAN+U single point, 4 runs (spin-polarised): from 24 s (20 atoms, 32 k-points, light settings) to 62 s (20 atoms, 81 k-points) on 16 vCPUs (Intel Xeon), summing to 2.8 min.", "r²SCAN+U search for the lowest filling of the orbitals, 2 runs (10 atoms, 2×2×2 k-mesh, spin-polarised, light settings): 64 to 72 s each on 4 vCPUs (Intel Xeon).", "r²SCAN+U relaxation (10 atoms, 50 k-points, spin-polarised, 6 steps): 2.3 min on 16 vCPUs (Intel Xeon).", "r²SCAN+U single point with band energies, 2 runs (10 atoms, 162 k-points, spin-polarised): 36 s (bands at 41 k-points) and 56 s (bands at 25 k-points) on 16 vCPUs (Intel Xeon).", "r²SCAN+U single point with band energies (10 atoms, 25 k-points, bands at 16 k-points, spin-polarised): 45 s on 4 vCPUs (Intel Xeon).", "r²SCAN+U+SOC single point with band energies, 2 runs (10 atoms, 25 k-points): 82 s (bands at 16 k-points) and 4.2 min (with a search for the band edges over many further k-points) on 16 vCPUs (Intel Xeon).", "Together these used 4.0 vCPU-hours."]}}